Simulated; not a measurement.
{"subject": "A step of wet etching: the Si–H bond of Si(OH)–H on an edge of a ten-atom cage cut from silicon and capped with H, as on a (100) face, attacked in water by peracetic acid, as an oxidant, with 3 further water molecules", "context": "The cluster is a free molecule that stands for one site of silicon, with no lattice to hold it. The etchant is met in mixtures of HF, H₂O₂ and acetic acid. Clusters and etchants are crossed systematically, so this needn't be a workable etch, and one step's rate isn't a film's etch rate.", "cluster_smiles": "O[Si:1]1([H:2])[SiH]2[SiH2][SiH]3[SiH2][SiH]([SiH2]2)[SiH2][SiH]1[SiH2]3", "etchant_smiles": "[OH:3][O:4]C(C)=O", "numbered_atoms": "1 is the centre, 2 leaves it, and 3 or an atom like it attacks, and parts from 4. Protons on N, O, S and halogens are free to move, so the names are of the starting forms.", "total_charge": 0, "method": {"search": "A learned potential (OrbMol-v2), with a correction for the solvent that we fitted to DFT, searched at random for the complexes, intermediates and saddles, with protons passing directly or by way of the other molecules. It kept only paths on which the named etchant breaks the named bond, though a water may bind the centre too, and which leave the cluster's other bonds whole. So an attack by another of the molecules, on another bond or on a capping group may be faster. Most of that search ran on a quicker network that we taught to copy the potential, which then refined the lowest. All structures are closed shells, so no path by way of radicals, or of the solid's own electrons and holes, was searched.", "structures_and_vibrations": "B3LYP-D4 in PySCF, in a C-PCM continuum of water with SMD's radii (but at least 2 Å for metals), then converged the lowest candidates, followed each saddle downhill to both its ends by relaxations in short steps, and gave the vibrations, by differences of its forces. Its basis is def2-SVP on H to F, and def2-TZVP on heavier atoms without the main groups' f functions, with diffuse functions on N, chalcogens and halogens. Every structure, vibration and energy here is from DFT or beyond. ", "energies": "Final energies are single points by PySCF, in the def2-TZVPD basis with density fitting, in SMD's continuum of water at 25 °C, with SMD18's radii for Br and I and at least 2 Å for each metal. Elements past Kr have def2's scalar-relativistic core potentials, and there is no other relativity, no spin–orbit coupling and no counterpoise correction. The second continuum is C-PCM, with 1.2 times the van der Waals radii (1.32 Å for H, and at least 2.4 Å for metals) and no surface tensions. The values in a vacuum are on the same structures. There most ions with two or more negative charges don't bind their last electrons, which only the basis holds in. CCSD(T) is a composite estimate of its basis limit in a vacuum, with ωB97M-V's solvation energy added: Hartree–Fock in quadruple zeta, MP2's correlation extrapolated from triple and quadruple zeta (both by PySCF), and Psi4's DLPNO-CCSD(T) less its local MP2 in triple zeta, with its normal cut-offs, but for a tight one on pairs and looser ones on triples. The bases are jun-cc-pV(n+d)Z for H, B to F and Al to Cl, cc-pwCVnZ for the d block, and aug-cc-pwCVnZ less its highest diffuse shell for the heavier p block, with core potentials from Cu on. The d block's outer cores and the heavier p block's d shells are correlated, and other cores are frozen. On 14 small reactions of ours, the local approximation was 0.014 eV (0.6% of their mean size) from canonical CCSD(T) on average, and at most 0.04 eV (3%), and bound every complex a little too weakly.", "charges_and_bond_orders": "Charges, Wiberg's bond orders (both in intrinsic atomic orbitals) and frontier levels are ωB97M-V's in SMD. Atoms are numbered by their lines in that point's own structure, and angles are in degrees.", "free_energies": "A free energy adds to each method's energy the zero-point and thermal terms of a rigid rotor and harmonic oscillator, with Grimme's free-rotor entropy for soft modes, at 1 mol/L. Each state is the lowest arrangement that was found for it, with no symmetry number or entropy of conformers, so values are for one bond. Changes of conformer and of hydrogen bonds, the moves of protons away from an intermediate's centre or within the reactants' and products' complexes, and a metal's uptake of water are all taken to be fast.", "barriers_and_rates": "The barrier is the largest rise in free energy along the path, from the separate reactants, their complex, or any intermediate that is reached before that rise's top. B3LYP-D4, with estimated thermal terms, judges which minima off the path are so reached. But where such a minimum seemed deep enough to raise the barrier, and its way in lay within about 30 kJ/mol of that top, ωB97M-V at 25 °C settles it for all methods. Every method's barrier is along the path that is lowest by ωB97M-V, which needn't be its own lowest. Rates are Eyring's, with no tunnelling or recrossing. The continuum is that of pure water at 25 °C at every temperature, which is a rough stand-in for a hot or concentrated bath, and its own entropy is counted in the energy. Bringing molecules together costs a gas's entropy here, so a barrier from the separate reactants probably grows too fast with temperature, by roughly 15 kJ/mol in 100 K, and these rates give no reliable activation energy."}, "known_errors": "These calculations missed their check against measurements, in every method. On 31 measured rates of molecules in water, ωB97M-V's barriers are 13 kJ/mol (17%) off on average, which is over a hundredfold in rate. It orders 49 of 53 clearly different pairs of molecules' rates rightly, but its differences are about as far off as the measured ones are large. Against 19 etch rates of Si, Ge and their compounds, each taken as one site's barrier, it's 27 kJ/mol (30%) off, and orders only 16 of 21 clear pairs rightly, so it doesn't predict selectivities. Its 22 activation energies are 30 kJ/mol (51%) too low on average. No molecule tested an oxidation, fluoride's attack on Si, or any bond of Si or Ge but Si–O, and nothing tested HfO₂, ZrO₂, a low-k film or any III–V compound but AlN. For Si–Si and Si–H bonds, ωB97M-V's barriers are 4 kJ/mol (5%) off on average against five etch rates of silicon, in baths with no oxidant. In our oxidations by peroxides, ωB97M-V is on average 14 kJ/mol (about 12% of the barrier) above CCSD(T) at 100 highest saddles whose O–O is over 1.7 Å, by up to 49, but on average level with it at 292 shorter ones. So a barrier with a long O–O is probably too high, and its choice between two mechanisms with unlike O–O lengths is unreliable. The products' complex is the lowest oxidised form that was found, which may lie further steps beyond the last saddle. In our own tests, three new searches in place of the one, with an earlier and less thorough way of following them up, moved 102 barriers by 4 kJ/mol (6%) on average, 13 of them by over 10, and by at most 26. Converging and vibrating the structures again in a triple-zeta basis on every atom moved 21 smaller cases' barriers by 1.2 kJ/mol (1.4%) on average, and by at most 4. The forces leave out the grid's response. Adding it, on a finer grid, moved 34 structures' free energies by 0.3 kJ/mol on average (0.4% of a typical barrier), and by at most 3.", "separate_reactants": {"about": "The zero of every level is the cluster alone at 1 mol/L, and the etchant together with its waters at 1 mol/L, each in the continuum.", "cluster": {"centre": "Si2", "centre's_charge": 0.74, "centre's_neighbours": [{"atoms": "Si2–H13", "group": "H, which leaves", "length_ang": 1.492, "bond_order": 0.9, "charge": -0.15}, {"atoms": "Si2–O1", "group": "OH", "length_ang": 1.675, "bond_order": 0.75, "charge": -0.9, "hydrogen_bonds_accepted": 0, "angle_from_the_leaving_atom": 110}, {"atoms": "Si2–Si3", "group": "SiH(Si)(Si)", "length_ang": 2.344, "bond_order": 0.97, "charge": 0.01, "angle_from_the_leaving_atom": 110}, {"atoms": "Si2–Si10", "group": "SiH(Si)(Si)", "length_ang": 2.351, "bond_order": 0.94, "charge": -0.02, "angle_from_the_leaving_atom": 109}], "highest_filled_eV": -9.195, "lowest_empty_eV": 0.374}, "etchant_with_its_waters": {"molecules": "C₂H₄O₃ + 3 H₂O", "highest_filled_eV": -11.032}}, "mechanism": "oxidation in several steps", "lowest_path_found": [{"point": "the reactants' complex", "molecules": "Si₁₀H₁₆O + C₂H₄O₃ + 3 H₂O", "free_energy_at_25_C_kJ_per_mol": {"ωB97M-V": 16.4, "PBE0-D3(BJ)": 11.3, "r²SCAN-D4": 15.0, "LC-ωPBE-D3(BJ)": 13.7, "ωB97M-V in C-PCM": 22.0}, "energy_without_thermal_terms_by_ωB97M-V_kJ_per_mol": -43.3, "centre": "Si2", "centre's_charge": 0.73, "centre's_neighbours": [{"atoms": "Si2–H3", "group": "H, which leaves", "length_ang": 1.493, "bond_order": 0.9, "charge": -0.15}, {"atoms": "Si2–O1", "group": "OH", "length_ang": 1.667, "bond_order": 0.75, "charge": -0.89, "hydrogen_bonds_accepted": 1, "angle_from_the_leaving_atom": 110}, {"atoms": "Si2–Si4", "group": "SiH(Si)(Si)", "length_ang": 2.346, "bond_order": 0.97, "charge": 0.0, "angle_from_the_leaving_atom": 110}, {"atoms": "Si2–Si11", "group": "SiH(Si)(Si)", "length_ang": 2.351, "bond_order": 0.95, "charge": -0.02, "angle_from_the_leaving_atom": 109}]}, {"point": "saddle 1", "what": "Between the two ends of its descents, Si2–O13 forms, H36 moves from O13 to O20, H41 moves from O18 to O1 and H44 moves from O20 to O18.", "unstable_mode_per_cm": "432i", "that_mode_mostly_changes": ["O18–H44", "O20–H44"], "free_energy_at_25_C_kJ_per_mol": {"ωB97M-V": 69.7, "PBE0-D3(BJ)": 70.7, "r²SCAN-D4": 56.1, "LC-ωPBE-D3(BJ)": 74.8, "ωB97M-V in C-PCM": 85.2}, "energy_without_thermal_terms_by_ωB97M-V_kJ_per_mol": 15.7, "centre": "Si2", "centre's_charge": 0.82, "centre's_neighbours": [{"atoms": "Si2–H3", "group": "H, which leaves", "length_ang": 1.543, "bond_order": 0.78, "charge": -0.27}, {"atoms": "Si2–O1", "group": "OH", "length_ang": 1.709, "bond_order": 0.67, "charge": -0.86, "hydrogen_bonds_accepted": 1, "angle_from_the_leaving_atom": 92}, {"atoms": "Si2–Si4", "group": "SiH(Si)(Si)", "length_ang": 2.375, "bond_order": 0.88, "charge": -0.02, "angle_from_the_leaving_atom": 93}, {"atoms": "Si2–Si11", "group": "SiH(Si)(Si)", "length_ang": 2.358, "bond_order": 0.91, "charge": -0.01, "angle_from_the_leaving_atom": 95}, {"atoms": "Si2–O13", "group": "O(O)", "length_ang": 1.953, "bond_order": 0.35, "charge": -0.5, "hydrogen_bonds_accepted": 1, "angle_from_the_leaving_atom": 173}], "other_changing_bonds": [{"atoms": "O1–H41", "length_ang": 1.571, "bond_order": 0.17}, {"atoms": "O13–H36", "length_ang": 1.578, "bond_order": 0.17}, {"atoms": "O18–H44", "length_ang": 1.255, "bond_order": 0.38}, {"atoms": "O20–H36", "length_ang": 1.021, "bond_order": 0.67}, {"atoms": "O20–H44", "length_ang": 1.167, "bond_order": 0.46}]}, {"point": "intermediate 1", "what": "an adduct", "molecules": "Si₁₀C₂H₂₀O₄ + 3 H₂O", "free_energy_at_25_C_kJ_per_mol": {"ωB97M-V": 33.9, "PBE0-D3(BJ)": 45.7, "r²SCAN-D4": 40.6, "LC-ωPBE-D3(BJ)": 39.1, "ωB97M-V in C-PCM": 37.9}, "energy_without_thermal_terms_by_ωB97M-V_kJ_per_mol": -26.3, "centre": "Si2", "centre's_charge": 0.64, "centre's_neighbours": [{"atoms": "Si2–H3", "group": "H, which leaves", "length_ang": 1.477, "bond_order": 0.93, "charge": -0.12}, {"atoms": "Si2–O1", "group": "OH₂", "length_ang": 2.387, "bond_order": 0.18, "charge": -0.75, "hydrogen_bonds_accepted": 0, "angle_from_the_leaving_atom": 78}, {"atoms": "Si2–Si4", "group": "SiH(Si)(Si)", "length_ang": 2.353, "bond_order": 0.95, "charge": 0.03, "angle_from_the_leaving_atom": 123}, {"atoms": "Si2–Si11", "group": "SiH(Si)(Si)", "length_ang": 2.345, "bond_order": 0.96, "charge": 0.03, "angle_from_the_leaving_atom": 119}, {"atoms": "Si2–O13", "group": "O(O)", "length_ang": 1.786, "bond_order": 0.54, "charge": -0.51, "hydrogen_bonds_accepted": 1, "angle_from_the_leaving_atom": 99}]}, {"point": "saddle 2", "what": "Between the two ends of its descents, H3–O13 forms, Si2–H3 breaks, O13–O14 breaks, H36 moves from O1 to O19, H42 moves from O19 to O20 and H45 moves from O20 to O14.", "unstable_mode_per_cm": "561i", "that_mode_mostly_changes": ["H3–O13", "O13–O14"], "free_energy_at_25_C_kJ_per_mol": {"ωB97M-V": 96.2, "PBE0-D3(BJ)": 82.7, "r²SCAN-D4": 55.1, "LC-ωPBE-D3(BJ)": 111.4, "ωB97M-V in C-PCM": 109.6}, "energy_without_thermal_terms_by_ωB97M-V_kJ_per_mol": 36.4, "centre": "Si2", "centre's_charge": 0.83, "centre's_neighbours": [{"atoms": "Si2–H3", "group": "H, which leaves", "length_ang": 1.585, "bond_order": 0.6, "charge": -0.16}, {"atoms": "Si2–O1", "group": "OH₂", "length_ang": 1.845, "bond_order": 0.45, "charge": -0.72, "hydrogen_bonds_accepted": 0, "angle_from_the_leaving_atom": 161}, {"atoms": "Si2–Si4", "group": "SiH(Si)(Si)", "length_ang": 2.358, "bond_order": 0.91, "charge": -0.02, "angle_from_the_leaving_atom": 94}, {"atoms": "Si2–Si11", "group": "SiH(Si)(Si)", "length_ang": 2.35, "bond_order": 0.92, "charge": -0.01, "angle_from_the_leaving_atom": 97}, {"atoms": "Si2–O13", "group": "O(O)", "length_ang": 1.723, "bond_order": 0.65, "charge": -0.53, "hydrogen_bonds_accepted": 0, "angle_from_the_leaving_atom": 66}], "other_changing_bonds": [{"atoms": "O1–H36", "length_ang": 1.03, "bond_order": 0.64}, {"atoms": "H3–O13", "length_ang": 1.793, "bond_order": 0.17}, {"atoms": "O13–O14", "length_ang": 1.644, "bond_order": 0.72}, {"atoms": "O19–H36", "length_ang": 1.518, "bond_order": 0.19}]}, {"point": "the products' complex", "molecules": "Si₁₀H₁₆O₂ + C₂H₄O₂ + 3 H₂O", "free_energy_at_25_C_kJ_per_mol": {"ωB97M-V": -424.0, "PBE0-D3(BJ)": -421.2, "r²SCAN-D4": -418.9, "LC-ωPBE-D3(BJ)": -424.2, "ωB97M-V in C-PCM": -413.6}, "energy_without_thermal_terms_by_ωB97M-V_kJ_per_mol": -496.6, "centre": "Si2", "centre's_charge": 1.13, "centre's_neighbours": [{"atoms": "Si2–H3", "group": "H(O), which leaves", "length_ang": 2.319, "bond_order": 0, "charge": 0.39}, {"atoms": "Si2–O1", "group": "OH", "length_ang": 1.65, "bond_order": 0.79, "charge": -0.92, "hydrogen_bonds_accepted": 0}, {"atoms": "Si2–Si4", "group": "SiH(Si)(Si)", "length_ang": 2.362, "bond_order": 0.89, "charge": -0.07}, {"atoms": "Si2–Si11", "group": "SiH(Si)(Si)", "length_ang": 2.351, "bond_order": 0.92, "charge": -0.03}, {"atoms": "Si2–O13", "group": "OH", "length_ang": 1.661, "bond_order": 0.74, "charge": -0.9, "hydrogen_bonds_accepted": 1}]}], "barrier": {"at_25_C_kJ_per_mol": {"ωB97M-V": 96.2, "PBE0-D3(BJ)": 82.7, "r²SCAN-D4": 56.1, "LC-ωPBE-D3(BJ)": 111.4, "ωB97M-V in C-PCM": 109.6}, "range_over_the_methods_kJ_per_mol": 55.3, "that_range_as_percent_of_ωB97M-V's_barrier": 57, "by_ωB97M-V_it_runs": "from the separate reactants to saddle 2", "its_parts_by_ωB97M-V_kJ_per_mol": {"energy_in_a_vacuum": 43.6, "the_continuum": -7.2, "zero_point_energy": 1.3, "thermal_enthalpy": 0.1, "minus_T_times_entropy": 58.4}, "the_same_rise_by_the_structures'_B3LYP-D4_kJ_per_mol": 85.5}, "rates": [{"celsius": 25, "barrier_by_ωB97M-V_kJ_per_mol": 96.2, "log10_of_the_rate_per_second_with_1_mol_per_L_of_etchant": {"ωB97M-V": -4.1, "PBE0-D3(BJ)": -1.7, "r²SCAN-D4": 3.0, "LC-ωPBE-D3(BJ)": -6.7, "ωB97M-V in C-PCM": -6.4}, "log10_of_the_dilute_rate_constant_from_the_separate_reactants_by_ωB97M-V_L_per_mol_s": -4.1}, {"celsius": 80, "barrier_by_ωB97M-V_kJ_per_mol": 107.3, "log10_of_the_rate_per_second_with_1_mol_per_L_of_etchant": {"ωB97M-V": -3.0, "PBE0-D3(BJ)": -1.0, "r²SCAN-D4": 2.9, "LC-ωPBE-D3(BJ)": -5.2, "ωB97M-V in C-PCM": -5.0}}], "another_path": {"mechanism": "oxidation in one step", "points": ["the reactants' complex", {"point": "saddle 3", "what": "Between the two ends of its descents, Si2–O13 forms, H3–O13 forms, Si2–H3 breaks, O13–O14 breaks and H36 moves from O13 to O19.", "unstable_mode_per_cm": "822i", "that_mode_mostly_changes": ["H3–O13"], "free_energy_at_25_C_kJ_per_mol": {"ωB97M-V": 125.5, "PBE0-D3(BJ)": 96.8, "r²SCAN-D4": 61.6, "LC-ωPBE-D3(BJ)": 146.2, "ωB97M-V in C-PCM": 127.4}, "energy_without_thermal_terms_by_ωB97M-V_kJ_per_mol": 75.9, "centre": "Si2", "centre's_charge": 0.78, "centre's_neighbours": [{"atoms": "Si2–H3", "group": "H, which leaves", "length_ang": 1.578, "bond_order": 0.62, "charge": -0.06}, {"atoms": "Si2–O1", "group": "OH", "length_ang": 1.646, "bond_order": 0.81, "charge": -0.91, "hydrogen_bonds_accepted": 0, "angle_from_the_leaving_atom": 109}, {"atoms": "Si2–Si4", "group": "SiH(Si)(Si)", "length_ang": 2.348, "bond_order": 0.94, "charge": -0.01, "angle_from_the_leaving_atom": 102}, {"atoms": "Si2–Si11", "group": "SiH(Si)(Si)", "length_ang": 2.344, "bond_order": 0.95, "charge": 0.02, "angle_from_the_leaving_atom": 107}, {"atoms": "Si2–O13", "group": "OH(O)", "length_ang": 2.809, "bond_order": 0.1, "charge": -0.43, "hydrogen_bonds_accepted": 0, "angle_from_the_leaving_atom": 21}], "other_changing_bonds": [{"atoms": "H3–O13", "length_ang": 1.457, "bond_order": 0.25}, {"atoms": "O13–O14", "length_ang": 1.74, "bond_order": 0.63}]}, "the products' complex"], "barrier_at_25_C_kJ_per_mol": {"ωB97M-V": 125.5, "PBE0-D3(BJ)": 96.8, "r²SCAN-D4": 61.6, "LC-ωPBE-D3(BJ)": 146.2, "ωB97M-V in C-PCM": 127.4}}, "net_reaction": {"about": "That bond's reaction with the neutral reagent, between separate molecules in the continuum with no explicit water, each at 1 mol/L but for water, which is pure. The path's own products may differ from these, as by taking up water. Against eight measured equilibria, ωB97M-V's net reactions are 28 kJ/mol (109%) too favourable for the four in which HF replaces a borate's OH, and 6 (47%) off on average for the rest.", "smiles": "CC(=O)OO + O[SiH]1[SiH]2[SiH2][SiH]3[SiH2][SiH]([SiH2]2)[SiH2][SiH]1[SiH2]3 >> CC(=O)O + O[Si]1(O)[SiH]2[SiH2][SiH]3[SiH2][SiH]([SiH2]2)[SiH2][SiH]1[SiH2]3", "free_energy_at_25_C_kJ_per_mol": {"ωB97M-V": -435.8, "PBE0-D3(BJ)": -425.9, "r²SCAN-D4": -422.1, "LC-ωPBE-D3(BJ)": -437.3, "CCSD(T)": -442.5, "ωB97M-V in C-PCM": -431.5}, "energy_without_thermal_terms_by_ωB97M-V_kJ_per_mol": -444.1}, "other_saddles_or_held_points": {"about": "These are the structures' own B3LYP-D4 energies, with no thermal terms, above the reactants' complex. None is on the paths above.", "list": [{"between": ["an adduct", "a side reaction's product"], "is_a_saddle": true, "energy_kJ_per_mol": 53.3, "changing_bonds_ang": ["O–H 1.55", "O–H 1.02", "O–H 1.25", "O–H 1.18"]}, {"between": ["the reactants' complex", "an adduct"], "is_a_saddle": true, "energy_kJ_per_mol": 54.2, "changing_bonds_ang": ["Si–O 2.02", "O–H 1.57", "O–H 1.02", "O–H 1.22", "O–H 1.20"]}, {"between": ["the products' complex", "an adduct"], "is_a_saddle": true, "energy_kJ_per_mol": 84.3, "changing_bonds_ang": ["Si–H 1.55", "H–O 1.80", "O–O 1.65"]}]}, "starts_in_the_search": 7346, "series": ["Si–H on cages cut from silicon, in which what changes is the site", "Si(OH)–H on an edge of a ten-atom cage cut from silicon and capped with H, as on a (100) face with each etchant"], "structures_ang": {"the separate cluster": ["O -1.976 -3.058 0.695", "Si -0.884 -2.355 -0.363", "Si 1.015 -1.841 0.912", "Si 2.613 -0.806 -0.463", "Si 1.733 1.164 -1.385", "Si 1.101 2.618 0.346", "Si -0.516 1.591 1.704", "Si 0.389 -0.368 2.629", "Si -2.395 1.059 0.401", "Si -1.772 -0.402 -1.326", "Si -0.151 0.630 -2.676", "H -2.850 -3.300 0.350", "H -0.534 -3.320 -1.445", "H 1.585 -3.091 1.494", "H 3.022 -1.736 -1.552", "H 3.824 -0.490 0.345", "H 2.763 1.818 -2.243", "H 0.550 3.876 -0.231", "H 2.293 2.974 1.164", "H -0.912 2.523 2.800", "H 1.577 -0.027 3.460", "H -0.615 -1.022 3.514", "H -2.979 2.306 -0.166", "H -3.434 0.418 1.254", "H -2.968 -0.747 -2.151", "H -0.719 1.867 -3.280", "H 0.240 -0.282 -3.787"], "the reactants' complex": ["O 0.855 -2.268 0.304", "Si -0.497 -2.248 -0.670", "H -0.804 -3.629 -1.150", "Si -2.285 -1.448 0.622", "Si -1.738 0.689 1.422", "Si -1.309 2.123 -0.386", "Si -3.251 2.272 -1.697", "Si -3.846 0.151 -2.508", "Si -4.216 -1.306 -0.706", "Si -2.091 -0.689 -3.819", "Si -0.141 -0.842 -2.521", "Si 0.442 1.278 -1.701", "O 2.835 -0.163 3.533", "O 2.109 1.039 3.266", "C 2.568 1.708 2.188", "C 1.845 3.010 2.032", "O 3.467 1.304 1.478", "O 1.074 -1.994 2.977", "O 4.771 -1.147 1.173", "O 3.250 -2.231 -0.794", "H 2.140 -0.872 3.310", "H -2.532 -2.369 1.771", "H -2.870 1.233 2.223", "H -0.550 0.607 2.310", "H -0.954 3.481 0.120", "H -4.367 2.830 -0.881", "H -3.020 3.197 -2.842", "H -5.086 0.255 -3.332", "H -4.585 -2.655 -1.218", "H -5.349 -0.808 0.123", "H -2.454 -2.032 -4.351", "H -1.850 0.211 -4.981", "H 0.976 -1.381 -3.353", "H 0.709 2.214 -2.829", "H 1.685 1.173 -0.892", "H 3.263 -1.624 -1.550", "H 1.745 3.235 0.962", "H 0.862 2.991 2.518", "H 2.460 3.796 2.500", "H 0.202 -1.732 3.310", "H 3.849 -1.818 -0.117", "H 5.652 -0.873 0.876", "H 4.312 -0.312 1.412", "H 1.763 -2.262 -0.126", "H 0.961 -2.091 1.996"], "saddle 1": ["O 1.431 0.189 2.264", "Si 0.983 -0.295 0.687", "H 2.176 -1.266 0.574", "Si 1.513 0.784 -1.361", "Si 2.488 -0.867 -2.716", "Si 0.971 -2.626 -3.064", "Si -0.927 -1.750 -4.136", "Si -1.922 -0.103 -2.786", "Si -0.351 1.622 -2.509", "Si -2.564 -1.146 -0.782", "Si -0.667 -1.944 0.341", "Si 0.297 -3.587 -1.030", "O -0.362 1.119 0.767", "O -1.245 0.965 1.918", "C -2.354 1.716 1.836", "C -3.267 1.439 2.995", "O -2.575 2.500 0.932", "O 1.611 2.621 3.129", "O 3.489 -1.232 3.402", "O 0.499 3.517 1.187", "H 2.167 -0.350 2.641", "H 2.516 1.878 -1.172", "H 3.737 -1.391 -2.094", "H 2.866 -0.306 -4.046", "H 1.594 -3.664 -3.939", "H -1.902 -2.844 -4.407", "H -0.537 -1.166 -5.452", "H -3.131 0.422 -3.490", "H -0.961 2.784 -1.807", "H 0.025 2.095 -3.875", "H -3.472 -2.275 -1.144", "H -3.365 -0.216 0.058", "H -1.093 -2.602 1.616", "H 1.472 -4.216 -0.362", "H -0.670 -4.684 -1.330", "H 0.103 2.621 0.899", "H -3.658 2.392 3.377", "H -4.115 0.844 2.617", "H -2.764 0.881 3.794", "H 2.551 2.863 3.171", "H 1.573 1.644 2.840", "H 3.172 -1.795 4.127", "H 3.853 -1.856 2.754", "H 1.061 3.194 2.157", "H -0.248 4.095 1.417"], "intermediate 1": ["O 2.250 -1.591 0.953", "Si 0.404 -0.078 0.964", "H 1.036 0.197 2.270", "Si 1.279 0.693 -1.080", "Si 2.304 -1.029 -2.296", "Si 0.820 -2.830 -2.539", "Si -1.047 -2.066 -3.743", "Si -2.112 -0.338 -2.559", "Si -0.573 1.423 -2.329", "Si -2.836 -1.225 -0.507", "Si -0.982 -1.956 0.735", "Si 0.065 -3.666 -0.481", "O -0.802 1.239 0.968", "O -1.653 1.102 2.133", "C -2.753 1.884 2.048", "C -3.640 1.655 3.235", "O -2.967 2.636 1.123", "O 4.196 0.244 1.198", "O 0.662 3.595 1.438", "O 3.123 2.567 2.186", "H 2.233 -2.176 1.726", "H 2.226 1.821 -0.863", "H 3.593 -1.455 -1.692", "H 2.606 -0.503 -3.659", "H 1.485 -3.922 -3.310", "H -2.000 -3.191 -3.960", "H -0.616 -1.572 -5.081", "H -3.293 0.134 -3.340", "H -1.210 2.618 -1.716", "H -0.122 1.809 -3.697", "H -3.732 -2.381 -0.797", "H -3.635 -0.225 0.250", "H -1.422 -2.466 2.066", "H 1.174 -4.288 0.291", "H -0.937 -4.736 -0.757", "H 2.253 2.924 1.881", "H -4.498 1.050 2.899", "H -3.121 1.125 4.044", "H -4.018 2.625 3.588", "H 3.031 -0.990 1.096", "H 4.907 0.023 1.819", "H 0.722 4.080 0.600", "H 0.059 2.845 1.247", "H 3.802 1.084 1.546", "H 3.741 3.308 2.100"], "saddle 2": ["O -0.198 1.023 0.913", "Si 0.484 0.487 -0.716", "H 1.201 0.520 -2.128", "Si 2.108 -0.925 0.248", "Si 2.771 -2.455 -1.403", "Si 0.916 -3.693 -2.137", "Si 0.000 -4.841 -0.304", "Si -0.679 -3.315 1.348", "Si 1.207 -2.110 2.063", "Si -2.319 -1.910 0.424", "Si -1.408 -0.732 -1.389", "Si -0.723 -2.267 -3.026", "O 0.735 2.068 -1.353", "O 0.108 3.368 -0.567", "C 0.948 3.954 0.262", "C 0.318 5.134 0.960", "O 2.089 3.565 0.483", "O 1.416 1.911 2.738", "O -2.503 2.076 1.182", "O -2.644 3.302 -1.235", "H 0.418 1.357 1.647", "H 3.302 -0.146 0.695", "H 3.389 -1.740 -2.555", "H 3.794 -3.394 -0.860", "H 1.344 -4.677 -3.175", "H 1.013 -5.778 0.260", "H -1.165 -5.655 -0.752", "H -1.259 -4.069 2.499", "H 2.197 -3.075 2.621", "H 0.829 -1.177 3.160", "H -2.828 -0.965 1.457", "H -3.469 -2.751 -0.015", "H -2.435 0.184 -1.972", "H -1.881 -3.086 -3.486", "H -0.182 -1.548 -4.213", "H -1.124 1.464 1.016", "H -0.562 5.512 0.424", "H 0.006 4.794 1.961", "H 1.070 5.926 1.080", "H 2.006 2.478 2.206", "H 1.987 1.230 3.127", "H -2.705 2.500 0.307", "H -3.160 1.371 1.294", "H -2.732 2.621 -1.921", "H -1.682 3.463 -1.167"], "the products' complex": ["O 0.525 1.540 -2.070", "Si -0.130 0.169 -1.427", "H -2.369 -0.036 -0.859", "Si 0.457 -0.025 0.853", "Si 2.793 0.189 0.954", "Si 3.818 -1.513 -0.298", "Si 3.178 -3.600 0.566", "Si 0.843 -3.826 0.466", "Si -0.130 -2.115 1.742", "Si 0.127 -3.648 -1.763", "Si 0.806 -1.593 -2.670", "Si 3.141 -1.407 -2.543", "O -1.779 0.228 -1.620", "O -3.077 2.530 0.988", "C -2.189 3.037 1.826", "C -2.423 2.645 3.254", "O -1.261 3.755 1.461", "O -3.425 -0.243 0.426", "O -2.752 2.862 -1.563", "O -0.241 3.932 -1.070", "H 0.293 2.421 -1.675", "H -0.171 1.054 1.664", "H 3.202 1.520 0.424", "H 3.262 0.103 2.366", "H 5.301 -1.373 -0.213", "H 3.631 -3.728 1.980", "H 3.825 -4.689 -0.219", "H 0.443 -5.154 1.017", "H 0.338 -2.214 3.153", "H -1.613 -2.276 1.754", "H 0.699 -4.769 -2.559", "H -1.357 -3.762 -1.822", "H 0.363 -1.501 -4.093", "H 3.797 -2.507 -3.304", "H 3.576 -0.117 -3.148", "H -2.456 1.944 -1.758", "H -1.685 3.118 3.911", "H -2.351 1.548 3.337", "H -3.443 2.931 3.554", "H -3.102 -0.873 1.089", "H -3.371 0.635 0.854", "H -1.936 3.398 -1.654", "H -2.904 2.755 0.003", "H 0.305 4.725 -1.178", "H -0.557 3.930 -0.134"], "saddle 3": ["O 0.543 1.440 -1.489", "Si 0.199 -0.012 -0.793", "H -1.326 -0.045 -0.389", "Si 1.274 -0.377 1.261", "Si 3.575 -0.599 0.850", "Si 3.935 -2.371 -0.647", "Si 3.089 -4.353 0.284", "Si 0.784 -4.138 0.674", "Si 0.411 -2.364 2.165", "Si -0.303 -3.718 -1.364", "Si 0.535 -1.749 -2.332", "Si 2.850 -1.938 -2.685", "O -2.230 0.845 0.327", "O -3.442 1.762 1.174", "C -2.913 2.603 2.018", "C -3.945 3.285 2.890", "O -1.707 2.837 2.135", "O 0.011 3.494 0.126", "O -2.900 1.954 -1.958", "O -1.806 4.432 -1.721", "H 0.420 2.241 -0.908", "H 1.006 0.776 2.167", "H 4.103 0.669 0.275", "H 4.298 -0.864 2.124", "H 5.399 -2.520 -0.897", "H 3.790 -4.642 1.566", "H 3.337 -5.492 -0.643", "H 0.252 -5.402 1.262", "H 1.077 -2.656 3.464", "H -1.048 -2.206 2.418", "H -0.073 -4.854 -2.298", "H -1.770 -3.583 -1.149", "H -0.177 -1.434 -3.603", "H 3.115 -3.047 -3.643", "H 3.367 -0.676 -3.282", "H -2.511 1.265 -0.559", "H -3.763 4.370 2.864", "H -3.795 2.936 3.924", "H -4.972 3.063 2.576", "H 0.725 4.009 0.534", "H -0.572 3.195 0.866", "H -3.860 2.048 -2.049", "H -2.545 2.882 -1.932", "H -1.346 4.722 -2.524", "H -1.090 4.211 -1.080"]}, "run_times": ["search by a learned potential (OrbMol-v2) plus a model of solvation (45 atoms): 1,515 s on 32 vCPUs (Intel Xeon).", "convergence of saddles, with the descents to their ends, by B3LYP-D4 in C-PCM water, in PySCF, 6 runs (45 atoms): 2,768 to 4,406 s each on 32 vCPUs (AMD EPYC, Intel Xeon).", "relaxation of the lowest candidates by B3LYP-D4 in C-PCM water, in PySCF, 3 runs (45 atoms): 1,555 to 2,366 s each on 32 vCPUs (AMD EPYC).", "vibrations by B3LYP-D4 in C-PCM water, in PySCF, 20 runs (27 to 45 atoms): 805 to 2,689 s each on 32 vCPUs (AMD EPYC, Intel Xeon).", "def2-TZVPD single points in PySCF, in four functionals in SMD water, and in ωB97M-V also in C-PCM and a vacuum, 7 runs (45 atoms): 1,555 to 2,103 s each on 16 vCPUs (AMD EPYC, Intel Xeon).", "search by a learned potential (OrbMol-v2) plus a model of solvation, 3 runs (18 to 28 atoms): 56 to 634 s each on 16 vCPUs (AMD EPYC).", "relaxation of the lowest candidates by B3LYP-D4 in C-PCM water, in PySCF, 2 runs (27 to 28 atoms): 231 to 405 s each on 16 vCPUs (AMD EPYC).", "relaxation of the lowest candidates by B3LYP-D4 in C-PCM water, in PySCF, 3 runs (8 to 18 atoms): 30 to 246 s each on 4 vCPUs (AMD EPYC).", "vibrations by B3LYP-D4 in C-PCM water, in PySCF (18 atoms): 214 s on 16 vCPUs (AMD EPYC).", "search by a learned potential (OrbMol-v2) plus a model of solvation, 2 runs (8 to 9 atoms): 22 to 279 s each on 4 vCPUs (AMD EPYC).", "vibrations by B3LYP-D4 in C-PCM water, in PySCF, 2 runs (8 to 9 atoms): 50 to 58 s each on 4 vCPUs (AMD EPYC).", "def2-TZVPD single points in PySCF, in four functionals in SMD water, and in ωB97M-V also in C-PCM and a vacuum, 2 runs (27 to 28 atoms): 688 to 810 s each on 8 vCPUs (AMD EPYC, Intel Xeon).", "def2-TZVPD single points in PySCF, in four functionals in SMD water, and in ωB97M-V also in C-PCM and a vacuum, 3 runs (8 to 18 atoms): 44 to 325 s each on 4 vCPUs (AMD EPYC)."]}